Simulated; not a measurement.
{"formula": "HgSbF6", "space_group": "P4_2/mcm", "property": "effective masses", "method": {"name": "r²SCAN without spin–orbit coupling or phonons, as the bare bands' conductivity masses, averaged over each edge's carriers at 300 K", "program": "The DFT code and BoltzTraP2 26.3.1", "known_error": "We have no test on magnets or on bands as narrow as its holes', whose masses depend strongly on the functional, and whose real carriers often hop as small polarons."}, "notes": ["A carrier's mass is the harmonic mean over directions.", "The distance to the next band is the least at one k-point, among the states within 0.1 eV of the edge.", "The masses are averaged over magnetic domains.", "Spin–orbit coupling on its heavy atoms can change the masses markedly.", "The moments are held in their order, which a real crystal may have lost at 300 K. Another order, even of nearly the same energy, can halve or double a heavy mass.", "The remaining notes are on the crystal's structure and ground state.", "r²SCAN can choose the wrong magnetic order, or give one to a crystal that really has none."], "caution": "Some of these results are doubtful; see the notes after them.", "structure": {"cell": {"a": 5.178, "c": 9.677}, "sites": [["Hg", "2b", 0, 0, 0.25], ["Sb", "2c", 0.5, 0.5, 0], ["F", "4i", 0.2396, 0.2396, 0], ["F", "8o", 0.3156, 0.3156, 0.3619]], "relaxed_in": "r²SCAN", "starting_structure": "a calculated one, made by putting other elements into a structure from the Materials Project or the Crystallography Open Database and relaxing it with the learned potential PET-OMat"}, "values": {"electron_mass_mₑ": 0.88, "electron_masses_by_direction_mₑ": {"in the ab plane": 1.1, "along c": 0.63}, "electron_density_of_states_mass_mₑ": 1.3, "effective_density_of_conduction_states_at_300_K_per_cm3": 3.9e+19, "distance_to_the_next_conduction_band_of_its_spin_eV": 0.0, "hole_mass_mₑ": 3.8, "hole_masses_by_direction_mₑ": {"in the ab plane": 3.4, "along c": 5.1}, "hole_density_of_states_mass_mₑ": 4.0, "effective_density_of_valence_states_at_300_K_per_cm3": 2e+20, "distance_to_the_next_valence_band_of_its_spin_eV": 0.0}, "ground_state": {"method": "r²SCAN", "program": "dft", "energy_above_hull_meV_per_atom": 87, "magnetic_order": "antiferromagnetic"}, "notes_on_the_results": {"notes": ["Two bands of one spin meet at the conduction bottom, to within 5 meV.", "The gap of these bands, 0.39 eV, is well under HSE06's, 1.11, so their edges may be other states than the real ones, or have other shapes.", "The magnetic cell is twice as large as the crystal's primitive cell. That folds the bands, so the next band can be the same one, brought from another wavevector.", "The remaining notes are on the crystal's structure and ground state.", "In its magnetic order, a distortion strains the crystal by up to 0.3%, which is averaged out in the structure that is given.", "In r²SCAN, a gap as narrow as this crystal's is often half the real one, or less."]}, "run_times": {"this_property": ["r²SCAN single point with band energies, 7 runs (32 atoms, 72 k-points, spin-polarised): from 14 s (bands at 1 k-point) to 2.2 min (bands at 320 k-points) on 16 vCPUs (AMD EPYC), summing to 7.6 min.", "BoltzTraP2, band interpolation and Boltzmann transport (32 atoms, 8 bands, 461 irreducible k-points): 8 s on 4 vCPUs (Intel Xeon).", "Together these used 2.0 vCPU-hours."]}}